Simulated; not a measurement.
{"formula": "TlBi2ScO6", "space_group": "R3", "property": "orbital make-up of the electronic states", "method": {"name": "r²SCAN, with Löwdin's projections of the states", "program": "our DFT code", "known_error": "In our tests on 61 crystals, our DFT code and VASP agreed within 0.05 eV on a centre and 1 point on a share nine times in ten, but another choice of orbitals often changes a share by 10 to 60% of itself, and typically moves a centre by 0.1 eV, or by 0.3 for an early metal's d and 0.7 for a metal's p."}, "notes": ["Our DFT code projects the states on free atoms' orbitals, made orthogonal by Löwdin's method, and our own script averages over energy, so counts and shares are approximate.", "A shell's centre is the mean energy of the middle 80% of its filled states, over all its element's atoms, and its marks are the means around their 10% and 90% points. Its count includes its share of the bonds, so a formally empty shell has one too.", "What a shell has below the lowest energy that is counted, as in the 2s bands of N, O and F, is left out, so its count can be short.", "Energies are from the valence-band top, and states are counted down to −12 eV, or −17 for Tl 6s and Bi 6s. A shell may have gaps between its marks, so its centre is a mean and needn't be a level. Weight in a distant band can pull a mark far out, and the centre too.", "The shares of the highest filled and the lowest empty state are means over any states that are degenerate with them. Those within 0.3 eV can differ, since a flatter band nearby can outweigh that state.", "The rest of the states lies in shells that aren't named, such as most elements' outer s, or in no orbital, as between the atoms. Most metals' empty p shells aren't projected on, so their neighbours' counts and shares take in part of that weight.", "The d shell of Sc is wide enough to take in part of the neighbours' states, so its weight in the filled states can be too high.", "These states are calculated without spin–orbit coupling, which would split Bi 6p and Tl 6p.", "The remaining notes are on the crystal's structure and ground state.", "The gap in r²SCAN is typically 20 to 30% too narrow, by our tests."], "values": {"filled_shells": {"Tl 6s": {"electrons_per_atom": 0.8, "centre_eV": -5.73, "lower_mark_eV": -5.9, "upper_mark_eV": -4.0}, "Tl 6p": {"electrons_per_atom": 0.7, "centre_eV": -3.37, "lower_mark_eV": -6.3, "upper_mark_eV": -1.7}, "Bi 6s": {"electrons_per_atom": 1.7, "centre_eV": -8.04, "lower_mark_eV": -10.0, "upper_mark_eV": -0.6}, "Bi 6p": {"electrons_per_atom": 1.3, "centre_eV": -3.35, "lower_mark_eV": -4.7, "upper_mark_eV": -1.5}, "Sc 3d": {"electrons_per_atom": 1.2, "centre_eV": -2.59, "lower_mark_eV": -5.3, "upper_mark_eV": -0.9}, "O 2p": {"electrons_per_atom": 5.0, "centre_eV": -2.26, "lower_mark_eV": -5.0, "upper_mark_eV": -0.6}}, "shares_within_0.3_eV_of_the_valence_band_top_percent": {"O 2p": 79, "Bi 6s": 12, "Bi 6p": 3, "Sc 3d": 2, "Tl 6p": 1, "the rest": 3}, "shares_within_0.3_eV_of_the_conduction_band_bottom_percent": {"Tl 6s": 34, "O 2p": 32, "Bi 6p": 12, "Sc 3d": 10, "Tl 6p": 1, "Bi 6s": 1, "the rest": 10}, "shares_of_the_highest_filled_state_percent": {"O 2p": 82, "Bi 6s": 13, "Bi 6p": 4, "the rest": 2}, "shares_of_the_lowest_empty_state_percent": {"O 2p": 30, "Tl 6s": 25, "Bi 6p": 19, "Sc 3d": 11, "Tl 6p": 1, "the rest": 14}}, "structure": {"cell": {"a": 5.89, "c": 14.664}, "sites": [["Tl", "3a", 0, 0, 0], ["Bi", "3a", 0, 0, 0.2191], ["Bi", "3a", 0, 0, 0.7231], ["Sc", "3a", 0, 0, 0.5073], ["O", "9b", 0.0212, 0.4202, 0.783], ["O", "9b", 0.043, 0.7589, 0.6131]], "relaxed_in": "r²SCAN", "starting_structure": "a calculated one from the Alexandria database"}, "ground_state": {"method": "r²SCAN", "program": "our DFT code", "energy_above_hull_meV_per_atom": 42, "magnetic_order": "none"}, "run_times": {"this_property": ["Our DFT code, r²SCAN single point with density of states (10 atoms, 5×5×5 k-mesh, 12×12×12 k-mesh for the density of states): 46 s on 16 vCPUs (Intel Xeon)."]}}